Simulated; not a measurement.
{"formula": "Sr2NpVO6", "space_group": "P2_1/c", "property": "magnetic ground state among collinear orders", "method": {"name": "r²SCAN", "program": "dft", "known_error": "On compounds of Ce, Yb and the actinides in our tests, it told rightly whether a magnet has a net moment or is an antiferromagnet in 29 of 41, and gave moments to 30 of 43 that have no magnetic order."}, "notes": ["The moments are spins alone, and a site's is that within a sphere whose radius is about 0.4 of its atom's shortest bond.", "A label such as O1 counts that element's sites, in the structure's order.", "The values with spin–orbit coupling rest on a further run, with no atom moved and the spins started along c. All the others leave it out. A small change in an actinide's spin doesn't show that the coupling matters little.", "A partly filled 5f shell has several states in r²SCAN, and a calculation can end in one that is up to 0.1 eV per atom above the lowest, with another gap and another ranking of the magnetic orders.", "The moments on neptunium are the spins alone, without the orbital moment, which opposes the spin and is usually as large or larger. The real moments on neptunium, and their order, may be quite different, or they may vanish.", "The fillings of the 5f orbitals in these states weren't compared, so some of the difference between them may not be a coupling of the spins.", "r²SCAN puts the filled 5f levels of neptunium too high and the empty ones too low, so the real gap may be much wider than r²SCAN's, as it was by 1.5 to 2 eV in our tests of three dioxides."], "caution": "Some of these results are doubtful; see the notes after them.", "structure": {"cell": {"a": 5.79, "b": 5.766, "c": 9.942, "beta": 125.37}, "sites": [["Sr", "4e", 0.2588, 0.0258, 0.7523], ["Np", "2a", 0, 0, 0], ["V", "2d", 0.5, 0, 0.5], ["O", "4e", 0.1901, 0.0139, 0.2599], ["O", "4e", 0.261, 0.7185, 0.0369], ["O", "4e", 0.3311, 0.2327, 0.0369]], "relaxed_in": "r²SCAN", "starting_structure": "a calculated one from the Alexandria database"}, "values": {"magnetic_order": "ferromagnetic", "kind_of_order_is_decided_in_this_method": true, "net_moment_μB_per_formula_unit": 4.0, "magnetisation_T": 0.34, "site_moments_μB": {"Np": 1.96, "V": 1.37, "O1": -0.05, "O2": -0.05}, "with_spin_orbit": {"sizes_of_spin_moments_μB": {"Np": 1.82, "V": 1.38}, "net_spin_moment_μB_per_formula_unit": 3.88}, "without_it_on_the_same_k_points": {"sizes_of_spin_moments_μB": {"Np": 1.96, "V": 1.37}, "net_spin_moment_μB_per_formula_unit": 4.0}, "list_of_orders": [{"order": "parallel spins", "energy_meV_per_magnetic_atom": 0}, {"order": "spins opposed in half of the Np–V pairs at 4.05 Å, none at 4.09 Å and 1/3 of the Np–Np pairs at 5.76 Å", "energy_meV_per_magnetic_atom": 12.4}, {"order": "spins opposed in none of the Np–V pairs at 4.05 Å, 1/4 at 4.09 Å and 1/3 of the Np–Np pairs at 5.76 Å", "energy_meV_per_magnetic_atom": 12.5}, {"order": "Np opposed to V (spins opposed in all of the Np–V pairs at 4.05 Å, all at 4.09 Å and none of the Np–Np pairs at 5.76 Å)", "energy_meV_per_magnetic_atom": 70}]}, "ground_state": {"method": "r²SCAN", "program": "dft", "energy_above_hull_meV_per_atom": 56}, "notes_on_the_results": {"notes": ["By their coarse meshes of k-points, the list's energies can be several meV off.", "The pairs that O bridges at over 140° are Np–O–V at 4.05 Å (157°) and 4.09 Å (158 to 159°).", "This is the lowest state found from 19 collinear starts. The list's distances and energies, per Np or V atom, are from rougher runs with fewer k-points, on the structure relaxed from parallel spins. With the two compared states relaxed and with the full k-points, the best other state of short period (spins opposed in all of the Np–V pairs at 4.05 Å, none at 4.09 Å and 2/3 of Np–Np at 5.76 Å) lies 22 meV per Np or V atom higher. An order that turns over less often, as with two layers up and two down, or unevenly, as with one spin in four, lies closer to parallel spins, at +11.6 meV per Np or V atom with the full k-points, but isn't counted as the best other state. At least one more order whose period is longer than the shortest in its direction lies closer too, and isn't counted either. The list leaves out further states, from +23 up."]}}